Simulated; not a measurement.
{"formula": "Y", "space_group": "P6_3/mmc", "property": "relaxed structure and ground state", "method": {"name": "r²SCAN", "program": "dft", "in_general": "The crystal is relaxed with density functional theory in a plane-wave PAW code, using r²SCAN, a meta-GGA functional, with spin. DFT starts from a learned potential's guess (PET-MAD or PET-OMat) where that lies near the starting structure, and from the starting structure too where the guess goes far. A few collinear magnetic orders are tried wherever a moment survives, and the relaxation keeps the starting symmetry unless such an order lowers it. All this is at 0 K, for perfectly ordered crystals, without zero-point energy, spin–orbit coupling, a Hubbard U or long-range dispersion forces."}, "structure": {"cell": {"a": 3.641, "c": 5.879}, "sites": [["Y", "2c", "1/3", "2/3", 0.25]], "relaxed_in": "r²SCAN", "starting_structure": "a measured one from the Crystallography Open Database", "before_relaxation": {"space_group": "P6_3/mmc", "cell": {"a": 3.651, "c": 5.747}, "sites": [["Y", "2c", "1/3", "2/3", 0.25]]}}, "values": {"volume_Å3_per_atom": 33.74, "density_g_per_cm3": 4.38, "formation_energy_eV_per_atom": 0.0, "cohesive_energy_eV_per_atom": 4.12, "band_gap_eV": 0.0, "magnetic_order": "ferromagnetic", "net_spin_moment_μB_per_formula_unit": 0.69, "largest_atomic_spin_moment_μB": 0.41}, "measured": ["Measured at an unlisted temperature: a = 3.647 Å and c = 5.731 Å (Spedding et al., Acta Crystallographica, 1956; COD 9010984). The relaxed volume is 2.2% larger.", "The calculation began from the structure of COD 1539818 (Journal of Nuclear Materials 2, 209, 1960)."], "notes_on_the_results": {"notes": ["Relaxed Y: space group P6_3/mmc, 2 atoms in the primitive cell, 33.74 Å³ per atom, 4.38 g/cm³", "Neighbours: Y has 12 Y (6 at 3.61 and 6 at 3.64 Å) [anticuboctahedron].", "Formation energy: 0.000 eV per atom, from hcp Y (space group P6_3/mmc, ferromagnetic in r²SCAN, unlike the real metal; the moments lower it by about 40 meV per atom).", "Magnetism: ferromagnetic, with a net moment of 0.69 μB per formula unit (μ₀M = 0.238 T). The moments within atomic spheres, whose radii are about 0.4 of each atom's shortest bond and so grow with it, are Y 0.41 μB.", "This is the lowest state found from eight collinear starts. On the structure relaxed from parallel spins, rougher runs with fewer k-points give the states these energies in meV per Y, by the share of Y–Y pairs that are opposed: parallel, 0; half at 3.61 Å, +6.2; no moments, +47. With each relaxed and with the full k-points, the best other state lies 6.0 meV per Y higher.", "Band gap (r²SCAN): none, so it is a metal. The density of states at the Fermi level, averaged over about 0.1 eV, is 0.86 per eV per atom. Its spin polarisation is 7%, in favour of the minority spin."]}, "run_times": {"this_calculation": ["r²SCAN single point, 8 runs: from 2 s (2 atoms, 1,008 k-points, light settings) to 84 s (4 atoms, 504 k-points, spin-polarised, light settings) on 4 vCPUs, summing to 3.1 min.", "r²SCAN single point, 2 runs (spin-polarised, light settings): 16 s (8 atoms, 252 k-points) and 22 s (4 atoms, 576 k-points) on 16 vCPUs (AMD EPYC).", "r²SCAN relaxation (2 atoms, 1,764 k-points, spin-polarised, 4 steps): 30 s on 4 vCPUs (AMD EPYC).", "r²SCAN relaxation, 2 runs (spin-polarised): 16 s (2 atoms, 3,888 k-points, 3 steps) and 45 s (4 atoms, 1,944 k-points, 4 steps) on 16 vCPUs (Intel Xeon).", "r²SCAN single point with band energies (2 atoms, 3,888 k-points, bands at 236 k-points, spin-polarised): 18 s on 4 vCPUs (AMD EPYC).", "Together these used 42 vCPU-minutes."]}}